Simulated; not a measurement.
{"formula": "Ca3MnNb3N8", "space_group": "R-3m", "property": "magnetic moments under pressure", "method": {"name": "r²SCAN, from cells of slightly less and more volume with the shape and atoms relaxed, at 0 K", "program": "dft", "known_error": "In our tests of r²SCAN on three strongly magnetic metals, the net moment's fall with pressure was within 12% of the measured one in two of them, but three times too small in YFe₂, and in 29 crystals whose d ln m/d ln V was 1 or more, another meta-GGA found no magnetic order in half, and typically differed by a factor of two in the rest."}, "notes": ["The remaining notes are on the crystal's structure and ground state.", "r²SCAN can give a metal moments that are too large, or that the real one lacks, and can choose the wrong order."], "caution": "The crystal's structure or ground state is in some doubt; see the notes after the results.", "values": {"log_moment_slope_with_log_volume": 0.88, "hydrostatic_bulk_modulus_GPa": 182}, "structure": {"cell": {"a": 6.207, "c": 16.686}, "sites": [["Ca", "9d", 0.5, 0, 0.5], ["Mn", "3a", 0, 0, 0], ["Nb", "9e", 0.5, 0, 0], ["N", "6c", 0, 0, 0.2616], ["N", "18h", 0.1633, 0.8367, 0.0656]], "relaxed_in": "r²SCAN", "starting_structure": "a calculated one from the Alexandria database"}, "ground_state": {"method": "r²SCAN", "program": "dft", "energy_above_hull_meV_per_atom": 62, "magnetic_order": "antiferromagnetic"}, "notes_on_the_results": {"notes": ["With 2% less and more volume (steps of 0.02 in ln V), and the shape and atoms relaxed, in the same magnetic order, the pressure changes by +3.81 and −3.47 GPa, which is a bulk modulus of 182 GPa. Each 1% of volume changes a by 0.31% and c by 0.38%.", "The integral of the spin density's size, which is 0.24 μB per atom, changes by −1.65% when squeezed and by +1.86% when stretched, so d ln m/d ln V is 0.88.", "The remaining notes are on the crystal's structure and ground state.", "The ground state's Fermi level lies about 0.8 eV above a gap of about 0.3 eV, with 2 electrons between them for every 30 atoms.", "Without a U, r²SCAN may turn an insulating nitride with moments into a metal: in our tests HSE06 opened a gap of over 0.3 eV in 12 of 40 such metals."]}, "run_times": {"this_property": ["r²SCAN relaxation in a fixed cell, 5 runs (30 atoms, 256 k-points, spin-polarised): from 49 s (2 steps) to 62 s (3 steps) on 16 vCPUs (Intel Xeon), summing to 4.6 min."]}}